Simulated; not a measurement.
{"formula": "Gd2Ge2O7", "space_group": "Fd-3m", "property": "magnetic ground state among collinear orders", "method": {"name": "r²SCAN", "program": "dft", "known_error": "On compounds whose moments are Gd's in our tests, it told rightly whether a magnet has a net moment or is an antiferromagnet in 74 of 88, and gave a net moment to 14 of the 68 antiferromagnets. Its competing phases and elements may have used any of our builds. Put on one zero, their energies agreed within 0.13 meV per atom in nine of ten, but about one magnetic run in fifty ended in another state."}, "notes": ["The moments are spins alone, and a site's is that within a sphere whose radius is about 0.4 of its atom's shortest bond.", "The gap in r²SCAN is typically 20 to 30% too narrow, by our tests."], "caution": "Some of these results are doubtful; see the notes after them.", "structure": {"origin_choice": 2, "cell": {"a": 10.005}, "sites": [["Gd", "16c", 0, 0, 0], ["Ge", "16d", 0.5, 0.5, 0.5], ["O", "8a", 0.125, 0.125, 0.125], ["O", "48f", 0.4252, 0.125, 0.125]], "relaxed_in": "r²SCAN", "starting_structure": "a guess, made by putting other elements into another crystal's structure, and relaxing or resizing it with learned potentials"}, "values": {"magnetic_order": "antiferromagnetic", "kind_of_order_is_decided_in_this_method": true, "net_moment_μB_per_formula_unit": 0.0, "site_moments_μB": {"Gd": [6.8, -6.8]}, "list_of_orders": [{"order": "the ground state's order (spins opposed in 2/3 of the Gd–Gd pairs at 3.54 Å and 2/3 at 6.13 Å)", "energy_meV_per_magnetic_atom": -4.1}, {"order": "spins opposed in 2/3 of the Gd–Gd pairs at 3.54 Å and 1/3 at 6.13 Å", "energy_meV_per_magnetic_atom": -4.1}, {"order": "spins opposed in half of the Gd–Gd pairs at 3.54 Å and half at 6.13 Å", "energy_meV_per_magnetic_atom": -3.1}, {"order": "spins opposed in 1/3 of the Gd–Gd pairs at 3.54 Å and 2/3 at 6.13 Å", "energy_meV_per_magnetic_atom": -2.1}, {"order": "parallel spins", "energy_meV_per_magnetic_atom": 0}]}, "ground_state": {"method": "r²SCAN", "program": "dft", "energy_above_hull_meV_per_atom": 10}, "notes_on_the_results": {"notes": ["By their coarse meshes of k-points, the list's energies can be several meV off.", "The crystal lies 10 meV per atom above another structure of this formula, one from OQMD in space group P4_12_12.", "Spins are opposed in 2/3 of the Gd–Gd pairs at 3.54 Å. The spins form alternating (100) layers, 2.5 Å apart.", "This is the lowest state found from five collinear starts. The list's distances and energies, per Gd, are from rougher runs with fewer k-points, on the structure relaxed from parallel spins. With the full k-points, and relaxed only where that promised a gain, this state lies 4.1 meV per Gd below parallel spins. Relaxing this order promised next to no gain, so its structure is the one to which the parallel start relaxed."]}}